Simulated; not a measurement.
{"title": "On bare wurtzite ZnO(10-10), AlCl₃ converts the oxide: one Zn atom leaves with Cl ligands, and the rest of the reagent stays", "sort": "conversion", "process": "A model of a step in thermal atomic layer etching. Materials and reagents are varied systematically, so this pair needn't be a known or workable etch.", "surface": "bare wurtzite ZnO(10-10). The reacting atom is one of the top Zn atoms, chosen for its low coordination. It starts with 3 O as neighbours.", "notation": "Each energy is that of its equation's right side less the left, so it's negative where energy is released. What isn't in square brackets is a gas.", "series": [{"series": "On oxides, AlCl₃ converts the oxide: a metal atom leaves with Cl ligands, and the rest of the reagent stays", "what_changes": "the surface", "here": "bare wurtzite ZnO(10-10)"}, {"series": "On bare wurtzite ZnO(10-10), a reagent converts the oxide: one Zn atom leaves with Cl ligands, and the rest of the reagent stays", "what_changes": "the reagent", "here": "AlCl₃"}, {"series": "On bare wurtzite ZnO(10-10), MCl₃ converts the oxide: one Zn atom leaves with Cl ligands, and the rest of the reagent stays", "what_changes": "the central atom M", "here": "Al"}], "method": {"slab": "The slab was cut from the bulk crystal, with 4 bilayers, of which the lowest 2 are held. Its back is bare and relaxed. For this record DFT relaxed all but the 64 held atoms of the slab's 128 (Zn₆₄O₆₄), in a periodic cell of 12.23 by 12.23 Å at 116° (1.34 nm²) that is 30 Å high.", "dft": "Plane-wave PAW DFT in our DFT code, with a cutoff of 570 eV (around which the plane waves fade out), the Γ point alone, Gaussian smearing of 0.02 eV and a dipole correction. Each gas is one molecule in a box, at the same cutoff. Structures were converged on r²SCAN+rVV10's own forces, to 0.03 eV/Å unless a doubt says otherwise, by our optimiser, in which a learned potential only chooses the next point. Each energy is then a single point with a search for lower electronic states, magnetic ones included. The values in HSE06-D3(BJ), rev-vdW-DF2, RPBE and ωB97M-V are such single points on r²SCAN+rVV10's structures, and not those methods' own minima or saddles. RPBE has no dispersion term, so can put a state that dispersion binds, as it does a large adsorbed molecule, far too high.", "search": "Each changed surface was searched with the potential PET-MAD-S 1.6, learned from r²SCAN without spin, with D3(BJ) added, in 432 relaxations from random starts, short hot dynamics, ligands placed anew and hops of anions. Only forms in which every ligand is whole and bonded to some metal atom or the new centre, and no other metal atom has moved by over 1.6 Å, were counted. Those counts include a deeper search, from new starts and with more moves of anions, for the surface with 1 Al in place of its Zn atom, and 1 Cl adsorbed. Molecules' shapes and spins were searched with the learned potential OrbMol-v2. DFT relaxed the lowest one or few of each, and its own lowest is given. A lower form may exist."}, "known_errors": ["This sort of step hasn't been checked against measurements on surfaces.", "A search with twice the effort and another seed led DFT to a form of one of the changed surfaces over 0.1 eV lower in 11 of 46 repeated cases (by up to 1.33 eV). Those repeats were made without any deeper search. On halides, slabs with 1.5 to 2.1 times the atoms changed 12 cases' energies by 0.076 eV on average (2.1% of their mean size), and by at most 0.22. VASP, on the same structures and where it found the same total moments, changed 26 cases' energies by 0.035 eV on average (1.3% of their mean size), and by at most 0.18. A finer k-mesh changed 24 cases' energies by 0.007 eV on average (0.2% of their mean size), and by at most 0.08.", "With two or more ligands on the atom, one search alone can miss a far lower form. ", "Molecules and crystals passed our check of the changes between like cases, against measured or tabulated enthalpies, which include the vibrations that these energies lack. r²SCAN+rVV10's mean errors, with their shares of the enthalpies' mean size, were 0.17 eV (5%) for 19 sublimations of halides, 0.10 eV (9%) for 13 gaseous dimers and adducts, 0.31 eV (33%) for 9 gas reactions that each exchange two to four F for Cl (half of it from InF₃ alone) and 0.33 eV (35%) for 4 reactions that form gaseous acetylacetonates. In the first two groups its values mostly lie above the enthalpies. On r²SCAN+rVV10's structures the four shares were 4, 8, 50 and 52% in HSE06-D3(BJ); 11, 10, 39 and 46% in rev-vdW-DF2; 43, 42, 41 and 53% in RPBE; 4, 5, 35 and 24% in ωB97M-V.", "Energies are electronic ones, extrapolated to no smearing, with no zero-point, thermal or entropy terms and no spin–orbit coupling. They hold for this slab and coverage, and the slab's size wasn't varied for this case.", "These are differences between minima. No barrier was calculated, nor any decomposition of the ligands, and each gas is the one written molecule, though some would condense or form larger ones.", "A conversion counts from the free reagent and the bare surface, so it includes the binding of all that stays. The merely adsorbed reagent may lie far lower, so a negative value doesn't show that the oxide is etched."], "values": [{"quantity": "energy of the conversion", "definition": "[the starting surface] + AlCl₃ → [the surface with 1 Al in place of its Zn atom, and 1 Cl adsorbed] + ZnCl₂", "eV": {"r²SCAN+rVV10": -2.39, "HSE06-D3(BJ)": -2.59, "rev-vdW-DF2": -2.37, "RPBE": -2.25, "ωB97M-V": -2.6}, "agreement": "The 4 methods with dispersion agree on the sign, and span 0.23 eV, or 10% of r²SCAN+rVV10's value. RPBE, without dispersion, has the same sign as r²SCAN+rVV10."}], "states": {"about": "All of these are r²SCAN+rVV10's, unless a key names another method. An atom's number is its place in the cell, and a bonded neighbour is any atom within about 1.3 times the sum of the covalent radii. A slab's gap and edges are those of the whole thin slab at its k-points, surface states and underside included, so they aren't the material's own. Where a molecule has no bound empty level, its LUMO is a state of its box. The dipole is the whole cell's, and is positive where its positive end is on top. Numbers differ from state to state. Positions are those of the reacting atom, its ligands and their bonded neighbours, or of the atoms around a vacancy, with the vacuum along +z.", "each": [{"state": "the starting surface", "formula": "Zn₆₄O₆₄", "bonded_neighbours_Å": {"Zn115": "O123 1.84, O107 1.91, O110 1.91"}, "bonds_that_tie_it_to_the_surface_Å": {"Zn115": [1.84, 1.91, 1.91]}, "bader_charges_e": {"Zn115": 1.25}, "gap_eV": {"r²SCAN+rVV10": 1.26, "HSE06-D3(BJ)": 2.55}, "band_edges_from_the_vacuum_eV": {"r²SCAN+rVV10": {"highest_filled": -5.91, "lowest_empty": -4.65}, "HSE06-D3(BJ)": {"highest_filled": -6.72, "lowest_empty": -4.17}}, "dipole_e_Å": -0.02, "positions_Å": "O107 -3.77 9.94 14.35; O110 -5.47 7.20 14.35; Zn115 -3.92 8.13 14.97; O123 -2.39 7.18 15.32"}, {"state": "AlCl₃", "formula": "AlCl₃", "bonded_neighbours_Å": {"Al1": "Cl3 2.07, Cl2 2.07, Cl4 2.07"}, "bader_charges_e": {"Al1": 2.44, "Cl4": -0.81}}, {"state": "the surface with 1 Al in place of its Zn atom, and 1 Cl adsorbed", "formula": "AlZn₆₃O₆₄Cl", "bonded_neighbours_Å": {"Al128": "O122 1.73, O107 1.81, O110 1.81, Cl129 2.12"}, "bonds_that_tie_it_to_the_surface_Å": {"Al128": [1.73, 1.81, 1.81]}, "ligands'_bonds_to_metal_atoms_Å": ["Cl: Cl129–Al128 2.12"], "bader_charges_e": {"Al128": 2.54, "Cl129": -0.84}, "gap_eV": {"r²SCAN+rVV10": 1.3, "HSE06-D3(BJ)": 2.6}, "band_edges_from_the_vacuum_eV": {"r²SCAN+rVV10": {"highest_filled": -6.38, "lowest_empty": -5.08}, "HSE06-D3(BJ)": {"highest_filled": -7.23, "lowest_empty": -4.63}}, "dipole_e_Å": -0.36, "positions_Å": "O107 -3.82 9.79 14.41; O110 -5.36 7.30 14.40; O122 -2.58 7.29 15.06; Al128 -4.04 8.20 15.25; Cl129 -4.57 8.53 17.28"}, {"state": "ZnCl₂", "formula": "ZnCl₂", "bonded_neighbours_Å": {"Zn1": "Cl3 2.05, Cl2 2.05"}, "bader_charges_e": {"Zn1": 1.09, "Cl2": -0.55, "Cl3": -0.55}, "homo_lumo_gap_eV": {"r²SCAN+rVV10": 5.9, "HSE06-D3(BJ)": 6.79}, "positions_Å": "Zn1 8.00 8.00 8.00; Cl2 9.57 6.68 8.10; Cl3 6.44 9.32 7.91"}]}, "run_times": ["r²SCAN+rVV10 relaxation in our DFT code, with the learned potential PET-MAD choosing the steps, 2 runs (128 to 129 atoms): 30 to 46 s each on 16 vCPUs (AMD EPYC).", "r²SCAN+rVV10 single point in our DFT code, with a search for lower electronic states, 2 runs (128 to 129 atoms): 71 to 176 s each on 16 vCPUs (AMD EPYC, Intel Xeon).", "search for low forms with the learned potential PET-MAD and D3(BJ), 3 runs (129 atoms): 1,415 to 1,742 s each on 16 vCPUs (AMD EPYC, Intel Xeon).", "search for low forms with the learned potential PET-MAD and D3(BJ), 2 runs (128 to 129 atoms): 1,570 to 2,413 s each on 32 vCPUs (AMD EPYC).", "rev-vdW-DF2 single point in our DFT code, with a search for lower electronic states, 2 runs (128 to 129 atoms): 40 to 79 s each on 16 vCPUs (AMD EPYC).", "RPBE single point in our DFT code, with a search for lower electronic states, 2 runs (128 to 129 atoms): 31 to 80 s each on 16 vCPUs (AMD EPYC, Intel Xeon).", "HSE06-D3(BJ) single point in our DFT code, with a search for lower electronic states, 2 runs (128 to 129 atoms): 13 to 17 s each on one H200.", "ωB97M-V single point in our DFT code, with a search for lower electronic states (128 atoms): 30 s on one H100.", "search for a molecule's low forms with the learned potential OrbMol-v2, 2 runs (3 to 4 atoms): 10 to 17 s each on 8 vCPUs (AMD EPYC).", "r²SCAN+rVV10 relaxation of a molecule in our DFT code, with the learned potential OrbMol-v2 choosing the steps, 2 runs (3 to 4 atoms): 15 to 16 s each on 16 vCPUs (AMD EPYC).", "r²SCAN+rVV10 single point of a molecule in our DFT code, with a search for lower electronic states, 2 runs (3 to 4 atoms): 30 to 41 s each on 8 vCPUs (AMD EPYC).", "rev-vdW-DF2 single point of a molecule in our DFT code, with a search for lower electronic states, 2 runs (3 to 4 atoms): 22 to 23 s each on 8 vCPUs (AMD EPYC).", "RPBE single point of a molecule in our DFT code, with a search for lower electronic states, 2 runs (3 to 4 atoms): 10 s each on 8 vCPUs (AMD EPYC).", "HSE06-D3(BJ) single point of a molecule in our DFT code, with a search for lower electronic states, 2 runs (3 to 4 atoms): 23 to 24 s each on 8 vCPUs (AMD EPYC).", "ωB97M-V single point of a molecule in our DFT code, with a search for lower electronic states, 2 runs (3 to 4 atoms): 54 to 72 s each on 8 vCPUs (AMD EPYC).", "ωB97M-V single point in our DFT code, with a search for lower electronic states (129 atoms): 31 s on one H200."]}